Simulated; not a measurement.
{"formula": "CuAl5S8", "space_group": "F-43m", "property": "electric field gradients and quadrupole couplings", "method": {"name": "r²SCAN", "program": "dft", "known_error": "In our tests on 74 crystals, 83 quadrupole couplings of various elements lay typically 10% from the measured ones, and within 25% four times in five, though small ones can be far off."}, "notes": ["The gradients are for atoms at rest. Vzz is the tensor's principal value of largest size. A coupling is the size of eQVzz/h, for the isotope's tabulated quadrupole moment Q (Stone, IAEA, INDC(NDS)-0833, 2021). A site's number counts its element's sites in the structure's order.", "The remaining notes are on the crystal's structure and ground state.", "r²SCAN puts Cu's and Ag's filled d levels too high, so such a compound's gap is typically 0.6 to 1.1 eV too narrow, and can close."], "structure": {"cell": {"a": 9.956}, "sites": [["Cu", "4a", 0, 0, 0], ["Al", "4c", 0.25, 0.25, 0.25], ["Al", "16e", 0.6317, 0.6317, 0.6317], ["S", "16e", 0.3832, 0.3832, 0.3832], ["S", "16e", 0.8683, 0.8683, 0.8683]], "relaxed_in": "r²SCAN", "starting_structure": "a calculated one from the Materials Project"}, "values": {"sites": {"Cu": {"Vzz_1e21_V_per_m2": 0.0}, "Al1": {"Vzz_1e21_V_per_m2": 0.0}, "Al2": {"Vzz_1e21_V_per_m2": 0.3, "asymmetry": 0.0, "Vzz_axis": "along ⟨111⟩", "isotope": "27Al", "quadrupole_coupling_size_MHz": 1.07, "highest_NQR_line_MHz": 0.321}, "S1": {"Vzz_1e21_V_per_m2": 5.72, "asymmetry": 0.0, "isotope": "33S", "quadrupole_coupling_size_MHz": 9.6, "highest_NQR_line_MHz": 4.8}, "S2": {"Vzz_1e21_V_per_m2": 0.28, "asymmetry": 0.0, "isotope": "33S", "quadrupole_coupling_size_MHz": 0.463, "highest_NQR_line_MHz": 0.231}}}, "ground_state": {"method": "r²SCAN", "program": "dft", "energy_above_hull_meV_per_atom": 0, "magnetic_order": "none"}, "notes_on_the_results": {"notes": ["By Löwdin's projections, Al2's p orbital along the axis of Vzz holds 0.55 electrons, and the two across it 0.57 each on average. These counts move charge from anions to cations, so they compare only between sites with like neighbours, and to about 0.03 electron. In our tests an imbalance of under 0.2 electron followed the gradient poorly."]}, "run_times": {"this_property": ["r²SCAN single point with electric field gradients (14 atoms, 6×6×6 k-mesh): 8 s on 4 vCPUs (AMD EPYC).", "r²SCAN single point (14 atoms, 6×6×6 k-mesh): 13 s on 4 vCPUs (AMD EPYC).", "Together these used 84 vCPU-seconds."]}}